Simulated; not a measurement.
{"formula": "AcUPO2", "space_group": "Cmcm", "property": "magnetic ordering temperature, exchange couplings and magnons", "method": {"name": "r²SCAN fit to collinear orders' energies, with a classical Monte Carlo", "program": "The DFT code and UppASD 6.0.2", "known_error": "Our tests had too few crystals with such spins to give its error."}, "notes": ["The couplings are from the energies of collinear orders, with the relaxed crystal held. 15 runs were made, in cells of up to 20 atoms. The k-meshes have 48 to 96 points.", "The Curie–Weiss temperature is much rougher than an ordering temperature, and can have the wrong sign where couplings compete.", "With the same couplings, quantum spins S would have mean-field and Curie–Weiss temperatures (S + 1)/S times as large as these classical ones.", "The remaining notes are on the crystal's structure and ground state.", "A partly filled 5f shell has several states in r²SCAN, and a calculation can end in one that is up to 0.1 eV per atom above the lowest, with another gap and another ranking of the magnetic orders.", "The ground state's moments on uranium are the spins alone, without the orbital moments that spin–orbit coupling brings. The real moments on uranium, and their order, may be quite different, or they may vanish.", "r²SCAN puts the filled 5f levels of uranium too high and the empty ones too low, so the real gap may be much wider than r²SCAN's, as it was by 1.5 to 2 eV in our tests of three dioxides.", "The ground state's two gaps alone don't show whether spin–orbit coupling has inverted the bands.", "r²SCAN can choose the wrong magnetic order, or give one to a crystal that really has none."], "caution": "Some of these results are doubtful; see the notes after them.", "structure": {"cell": {"a": 4.033, "b": 12.326, "c": 7.77}, "sites": [["Ac", "4c", 0, 0.268, 0.25], ["U", "4a", 0, 0, 0], ["P", "4c", 0, 0.5396, 0.25], ["O", "8f", 0, 0.1651, 0.5579]], "relaxed_in": "r²SCAN", "starting_structure": "a calculated one from the Alexandria database"}, "values": {"neel_temperature_K": null}, "ground_state": {"method": "r²SCAN", "program": "dft", "energy_above_hull_meV_per_atom": 0, "magnetic_order": "antiferromagnetic"}, "notes_on_the_results": {"notes": ["The fit is too poor for any of the figures below to be given as a value. Such a misfit comes from couplings of more than two spins, from orbitals that are filled differently in different orders, or from longer couplings than could be fitted.", "They are fitted to E = −Σ J e·e over pairs of unit vectors, so a positive J favours parallel spins. There are 6 couplings, out to 7.8 Å, which take in those of longer bonds. Of the couplings, 3 are too small to tell from none, and taken as none. The fit misses the energies by 10 meV per spin, where those energies span 71 meV per spin. The spins are U 2.0 μB, by the orders' net moments. Spin–orbit coupling is left out, and the functional describes the f moments of U badly, so what follows may be far from the truth.", "The chief couplings in meV, each with the first atom's number of such neighbours and how their spins lie: U–U −7.9 (2 at 3.88 Å, opposed), +13.6 (2 at 4.03 Å, parallel), +20.4 (2 at 7.77 Å, parallel).", "All of one atom's couplings add up to: U +83.8 meV. In such a sum each counts as positive where it favours this order. In the model, parallel spins lie 16 meV per spin above this order, with the structure held.", "In the model this order is stable against every small turn, so no spiral, canting or other order lies lower.", "In a classical Monte Carlo (UppASD) it orders at 178 K, against 324 K in mean field. In one direction its order has next to no stiffness, since its layers or chains are hardly coupled or since couplings cancel, and a lone layer or chain of such spins never quite orders. So the Monte Carlo's figure is only an estimate: the temperature at which the order spreads across the finite sample that was simulated, or across one of its layers. Whether and where the real crystal orders would depend on its anisotropy and on quantum fluctuations, which are left out. The Curie–Weiss temperature is +202 K for these classical spins.", "Magnons, by UppASD's linear spin-wave theory without anisotropy: their band is 155 meV wide, and long waves travel at 32 km/s in the fastest direction. The long waves' speed in the slowest direction couldn't be settled."]}, "run_times": {"this_property": ["r²SCAN single point, 9 runs (spin-polarised): from 45 s (10 atoms, 96 k-points) to 3.9 min (20 atoms, 48 k-points) on 4 vCPUs, summing to 16 min.", "r²SCAN single point, 6 runs (20 atoms, 48 k-points, spin-polarised): 36 s to 4.9 min each on 16 vCPUs, summing to 13 min.", "UppASD, classical Heisenberg Monte Carlo temperature scan with the model's ground state and spin waves (4 spins and 12 couplings per cell, supercells of some thousands of spins): 56 s on 16 vCPUs (AMD EPYC).", "Together these used 4.7 vCPU-hours."]}}